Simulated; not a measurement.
{"formula": "Y3GaC3", "space_group": "Pmma", "property": "optical response and colour of a metal", "method": {"name": "r²SCAN", "program": "dft", "known_error": "In our tests on 21 metals, its reflectance near 633 nm missed the measured one by 4 percentage points in the median, but by 19 to 28 in copper, TiN and AuAl₂, and in an earlier test by 38 in VN."}, "notes": ["The spectrum is that of independent particles, without local fields or spin–orbit coupling. The free electrons' damping isn't calculated, but taken as 0.1 eV. The transitions between bands are smeared by 0.1 eV, and their lifetimes, which would smooth peaks and dips, are left out.", "A reflectance is a flat surface's at normal incidence, and the colour is that of its mirror reflection in daylight. They and ε are means over polarisations. The film is free-standing and has that mean ε, and the sunlight is AM1.5G. The sphere is far smaller than the wavelength, and a value for a range is a mean over photon energy. The dip is the lowest clear local minimum from 390 to 750 nm, and its place is only rough.", "The lowest plasmon is taken as the first energy at which ε₁ rises through zero with an ε₂ under 2, or under 5 if that zero is sharp. The strongest peak of energy loss can lie far higher. Over 8 eV ε₁ often grazes zero, so the plasmon can be many eV wide, and another zero could have counted. Its energy hasn't been tested against measurement."], "structure": {"cell": {"a": 7.071, "b": 3.579, "c": 9.822}, "sites": [["Y", "2e", 0.25, 0, 0.0435], ["Y", "4j", 0.0109, 0.5, 0.3058], ["Ga", "2e", 0.25, 0, 0.4995], ["C", "2e", 0.25, 0, 0.2924], ["C", "4j", 0.0085, 0.5, 0.9333]], "relaxed_in": "r²SCAN", "starting_structure": "a calculated one, made by putting other elements into a structure from the Materials Project or the Crystallography Open Database and relaxing it with the learned potential PET-OMat"}, "values": {"unscreened_plasma_energy_of_free_electrons_eV": 3.35, "least_unscreened_plasma_energy_over_polarisations_eV": 2.29, "polarisation_of_plasmon_and_onset": "along b", "lowest_plasmon_eV": 12.12, "interband_onset_eV": null, "reflectance_percent": {"450 nm": 42, "550 nm": 39, "633 nm": 38, "650 nm": 39}, "permittivity_at_633_nm": {"ε1": 3.3, "ε2": 10}, "dip_in_reflectance": {"wavelength_nm": 610, "reflectance_percent": 38}, "interband_ε2": {"0.5 eV": 22, "0.75 eV": 21, "1 eV": 16, "1.25 eV": 14, "1.5 eV": 12, "2 eV": 9.9, "3 eV": 8.9, "5 eV": 6.5}, "colour_CIELAB": {"L*": 69, "a*": 1, "b*": -3, "C*": 3}, "sunlight_absorbed_by_an_opaque_piece_percent": 55, "daylight_through_a_10_nm_film_percent": 39, "width_of_hyperbolic_range_eV": 0.0, "absorption_of_a_small_sphere_in_water_um2_per_um3": {"400 to 700 nm": 20, "700 to 1350 nm": 9.5}, "mean_interband_ε2_from_800_to_2500_nm": 17}, "ground_state": {"method": "r²SCAN", "program": "dft", "energy_above_hull_meV_per_atom": 6, "magnetic_order": "none"}, "notes_on_the_results": {"notes": ["The free electrons' plasma energy is 3.35 eV (3.7 along a, 3.9 along b and 2.3 along c). The plasmon is given for light polarised along b, where the crystal conducts best. That polarisation's ε₁ first rises through zero at 1.47 eV, but with an ε₂ of 11 that is too damped to count as a plasmon. The lowest zero that is sharp, or has little loss, is the plasmon at 12.12 eV.", "For light polarised along b, the ε₂ of the transitions between bands is already over 1 at 0.3 eV, the lowest energy that is looked at, so no onset is given. A clear window, in which it stays under 1 just above the plasmon, is looked for only where the plasmon lies under 5 eV.", "At 633 nm, depending on the polarisation, it reflects 37% along a, 41% along b and 37% along c, a contrast of 5 points by the unrounded values.", "The absorption of a small sphere of it in water has no strong, clear peak between 0.5 and 5 eV, but rises to 56 μm² per μm³ by 5 eV. The sphere's plasmon needs ε₁ near −3.5 and a small ε₂.", "From 6.27 eV to 8 eV, the highest that is looked at, ε₁ is negative for one polarisation and positive for another, and that is the widest of several such stretches. But to count as hyperbolic it has to be larger in size than ε₂ in both, and no such range is 0.05 eV wide. Within that stretch it comes nearest at 7.48 eV, where ε is 0.93 + 3.6i along a, 0.10 + 3.9i along b and −2.3 + 4.6i along c."]}, "run_times": {"this_property": ["r²SCAN single point with independent-particle optics (14 atoms, 216 k-points, 163 bands, k·p interpolation between the k-points): 2.4 min on 4 vCPUs (AMD EPYC)."]}}